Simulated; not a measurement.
{"formula": "SrZn11Ga", "space_group": "C2/m", "property": "optical response and colour of a metal", "method": {"name": "r²SCAN", "program": "dft", "known_error": "In our tests on 21 metals, its reflectance near 633 nm missed the measured one by 4 percentage points in the median, but by 19 to 28 in copper, TiN and AuAl₂, and in an earlier test by 38 in VN."}, "notes": ["The spectrum is that of independent particles, without local fields or spin–orbit coupling. The free electrons' damping isn't calculated, but taken as 0.1 eV. The transitions between bands are smeared by 0.1 eV, and their lifetimes, which would smooth peaks and dips, are left out.", "A reflectance is a flat surface's at normal incidence, and the colour is that of its mirror reflection in daylight. They and ε are means over polarisations. The film is free-standing and has that mean ε, and the sunlight is AM1.5G. The sphere is far smaller than the wavelength, and a value for a range is a mean over photon energy.", "The lowest plasmon is taken as the first energy at which ε₁ rises through zero with an ε₂ under 2, or under 5 if that zero is sharp. The strongest peak of energy loss can lie far higher. Over 8 eV ε₁ often grazes zero, so the plasmon can be many eV wide, and another zero could have counted. Its energy hasn't been tested against measurement."], "structure": {"cell": {"a": 5.222, "b": 12.627, "c": 6.828, "beta": 112.28}, "sites": [["Sr", "2a", 0, 0, 0], ["Zn", "2c", 0, 0, 0.5], ["Zn", "4e", 0.25, 0.25, 0], ["Zn", "8j", 0.1144, 0.3856, 0.2253], ["Zn", "8j", 0.1638, 0.18, 0.3563], ["Ga", "2d", 0, 0.5, 0.5]], "relaxed_in": "r²SCAN", "starting_structure": "a calculated one from the Alexandria database"}, "values": {"unscreened_plasma_energy_of_free_electrons_eV": 5.68, "least_unscreened_plasma_energy_over_polarisations_eV": 4.83, "polarisation_of_plasmon_and_onset": "in the direction in which the crystal conducts best", "lowest_plasmon_eV": 12.09, "interband_onset_eV": null, "reflectance_percent": {"450 nm": 77, "550 nm": 77, "633 nm": 76, "650 nm": 76}, "permittivity_at_633_nm": {"ε1": -25, "ε2": 37}, "interband_ε2": {"0.5 eV": 89, "0.75 eV": 79, "1 eV": 72, "1.25 eV": 60, "1.5 eV": 55, "2 eV": 35, "3 eV": 12, "5 eV": 3.2}, "plasmonic_quality_−ε1/ε2_at_633_nm": 0.67, "colour_CIELAB": {"L*": 90, "a*": 0, "b*": -1, "C*": 1}, "sunlight_absorbed_by_an_opaque_piece_percent": 24, "daylight_through_a_10_nm_film_percent": 11, "width_of_hyperbolic_range_eV": 0.0, "absorption_of_a_small_sphere_in_water_um2_per_um3": {"400 to 700 nm": 7.4, "700 to 1350 nm": 2.3}, "mean_interband_ε2_from_800_to_2500_nm": 70}, "ground_state": {"method": "r²SCAN", "program": "dft", "energy_above_hull_meV_per_atom": 93, "magnetic_order": "none"}, "notes_on_the_results": {"notes": ["The free electrons' plasma energy is 5.68 eV (7.0 along a, 4.9 perpendicular to the ab plane and 4.8 along b). The plasmon is given for light polarised in the direction in which the crystal conducts best. With the transitions between bands, the lowest plasmon lies at 12.09 eV, where that polarisation's ε₁ rises through zero and ε₂, with the free electrons' part, is 0.69.", "For light polarised in the direction in which the crystal conducts best, the ε₂ of the transitions between bands is already over 1 at 0.3 eV, the lowest energy that is looked at, so no onset is given. A clear window, in which it stays under 1 just above the plasmon, is looked for only where the plasmon lies under 5 eV.", "At 633 nm, depending on the polarisation, the reflectance runs from 73 to 78%, a contrast of 5 points.", "The absorption of a small sphere of it in water has no strong, clear peak between 0.5 and 5 eV, but rises to 96 μm² per μm³ by 5 eV. The sphere's plasmon needs ε₁ near −3.5 and a small ε₂.", "From 0.54 eV to 0.77 eV, ε₁ is negative for one polarisation and positive for another, and that is the widest of several such stretches. But to count as hyperbolic it has to be larger in size than ε₂ in both, and no such range is 0.05 eV wide. Within that stretch it comes nearest at 0.63 eV, where ε is −97 + 93i along a and 4.3 + 110i along b."]}, "run_times": {"this_property": ["r²SCAN single point with independent-particle optics (13 atoms, 375 k-points, 148 bands, k·p interpolation between the k-points): 76 s on 16 vCPUs (Intel Xeon)."]}}